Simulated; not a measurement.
{"formula": "PtSnS", "space_group": "Pca2_1", "property": "core-level shift in X-ray photoemission", "of": {"line": "Pt 4f", "reference": "platinum, in space group 225"}, "method": {"name": "r²SCAN without spin–orbit coupling, with a core electron taken out of one atom in a supercell of 24 atoms, and the valence electrons relaxed (ΔSCF). Our own script subtracts the reference crystal's result", "program": "VASP 6.6.1, with our DFT code and pydefect 0.10.1 for a charged supercell's images", "known_error": "In our tests on 31 lines of mostly covalent crystals with a gap and no oxygen or halogen, it missed the measured shifts by 0.3 eV on average, usually too high, and by about 0.9 in diamond, AlN and ZnS, while in ionic oxides most shifts were about 1 eV too high."}, "notes": ["The hole leaves the supercell charged. The screening part includes a correction of +0.16 eV for its periodic images, with the electrons' permittivity of 16.6 to 17.3 that our DFT code gives in r²SCAN.", "Counted from the valence band's top, as the known error's measurements of such crystals are too, a shift tells as much of that top as of the atom's charge. Counted from the Fermi level, as most spectra are, the line would lie higher by up to that top's real distance from the conduction band. The top is r²SCAN's, whose error differs between kinds of state, so a small shift between two crystals with unlike tops may be the functional's.", "A positive shift is a higher binding energy than the reference's. The initial-state part is from the level's depth in the ground state, and the screening part is positive where the hole is screened less well than in the reference. Satellites, vibrations and surfaces are left out.", "The level's depth is from the crystal's own cell, and the screening part from two runs of the supercell with the same settings, with the hole and without. There the hole's atom is a species of its own, and the others may have softer PAW files.", "The reference was calculated at its measured structure."], "structure": {"cell": {"a": 6.165, "b": 6.174, "c": 6.144}, "sites": [["Pt", "4a", 0.0072, 0.2359, 0], ["Sn", "4a", 0.1163, 0.6334, 0.1131], ["S", "4a", 0.1196, 0.1277, 0.3787]], "relaxed_in": "r²SCAN", "starting_structure": "a calculated one from the Open Quantum Materials Database"}, "values": {"binding_energy_from_the_valence_band_top_eV": 72.01, "binding_energy_shift_eV": 0.94, "initial_state_part_eV": -0.02, "screening_part_eV": 0.96, "counted_from": "the valence band's top", "reference_counted_from": "the Fermi level"}, "ground_state": {"method": "r²SCAN", "program": "our DFT code", "energy_above_hull_meV_per_atom": 0, "magnetic_order": "none"}, "notes_on_the_results": {"notes": ["The remaining notes are on the crystal's structure and ground state.", "At its size, the gap in r²SCAN is typically 20 to 40% too narrow, by our tests, and can be under half the real one."]}, "run_times": {"this_property": ["Our DFT code, r²SCAN DFPT permittivity and Born charges with their ground state (12 atoms, 128 k-points, further k-points of its own for the field's response): 53 s on 16 vCPUs (AMD EPYC).", "pydefect, image-charge correction: 2 s on 4 vCPUs (AMD EPYC).", "Its runs, timed or not, include those on its reference."]}}